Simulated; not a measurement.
{"material": "amorphous SiO₂/largely crystalline HfO₂ with an oxide layer of 50% Ti and 50% U", "family": "dipole layers between amorphous silica and largely crystalline hafnia", "design": {"dopant": "U", "codopant": "Ti", "share": 50}, "added_cations_1e14_per_cm2": {"Ti": 3.63, "U": 3.63}, "method": "Learned potentials made this structure. NEP89 quenched the two films, and PET-MAD relaxed them, and then, with every mass set to 25 u, melted the middle of the stack at 5000 K, held it at 3200 K for 4.5 ps, cooled it to 1400 K in 9 ps and then to 100 K, and relaxed it. r²SCAN at 500 eV (PAW, Γ point, dipole correction) then relaxed it for up to 12 steps, towards 0.12 eV/Å. Atoms tagged 0 stayed where the potentials put them, and those tagged 2 moved as one body. The undoped stacks' and crystalline oxides' values were calculated beforehand in the DFT code, with the same PAW files. A threshold shift is the vacuum step of a blank, which is the same stack with a layer of HfO₂, less this stack's.", "check_against_measurements": "This method missed its check: for six elements, differences between mean shifts were 0.32 V off, where 0.25 was allowed and predicting no change gives 0.44. That supports a large change's direction, and not its size. The other quantities are unchecked. Measured with Ti alone, in other stacks: about +0.25 V for 1 nm of its oxide (Maeng et al., Applied Physics Letters 96, 082905, 2010). No measured shift was compared for U.", "limits": "There is no silicon channel, gate metal or fixed charge, and the layer was put at the interface by hand. The potentials have no explicit long-range electrostatics. PET-MAD's energies favour large dipoles more than r²SCAN's do, so it probably exaggerates differences between layers. The slab's free faces can set its gap. The melt's height is fixed by an assumed volume for each oxide, which the added thickness mostly repeats.", "note": "This is one small glass. Its step scatters from glass to glass by 0.6 to 1.2 V, depending on the layer, so only the mean of many is a prediction. A state's shares are as the DFT code divides it among the atoms, and another division would give other shares.", "zero_of_the_shifts": "The blank only adds HfO₂ to HfO₂, which should shift nothing, yet its vacuum step lies 0.26 ± 0.05 V from that of the stack with no layer, for an unknown cause. So the zero of these shifts is unsure by about that much, and those from the blank were mostly more negative than the measured ones. This layer's mean shift is negative from the blank and positive from the stack with no layer, so the calculation doesn't show which way it moves a threshold.", "threshold_shift_of_all_cells_V": {"mean": -0.193, "standard_error": 0.068, "cells": 116, "mean_from_the_stack_with_no_layer": 0.072}, "r2SCAN": {"vacuum_step_hafnia_less_silica_eV": -1.525, "slab_gap_eV": 1.782, "highest_filled_state_shares": {"O": 0.95, "Si": 0.0, "Hf": 0.04, "U": 0.01, "Ti": 0.0}, "lowest_empty_state_shares": {"O": 0.1, "Si": 0.0, "Hf": 0.0, "U": 0.9, "Ti": 0.0}, "threshold_shift_V": 0.13, "largest_force_left_eV_per_angstrom": 0.115, "dopants": {"Ti": {"effective_coordination_number": 4.39, "oxygen_bond_angstrom": 1.862, "share_of_its_oxygens_on_Si": 0.21, "share_of_its_oxygens_on_Hf": 0.36}, "U": {"effective_coordination_number": 4.99, "oxygen_bond_angstrom": 2.063, "share_of_its_oxygens_on_Si": 0.17, "share_of_its_oxygens_on_Hf": 0.57}}, "Si_O_Si_bridges": 44, "oxygens_on_one_Si": 8, "O_O_bonds": 0}, "structure_from_the_learned_potentials": {"cell_angstrom": [10.5, 10.5, 30.0], "elements": "O O Si O Si O O O O O Si Si O O O O O O O Si O O Si O O O O O Si O O O O Si O Si O Si O O Si O O O Si O O O Si O Si Si Si Si Si O O O O O O O O O Si Si Si Si O Si O Si O O O Hf O O O O O O O Hf Hf O O O O O Hf Hf O O O O O O Hf Hf O O Hf O Hf O O Hf Hf O Hf Hf O O Hf O Hf O O Hf O O O O O O Hf O Hf O O Hf O O O Hf O Hf Hf O O Hf Hf O O O U Ti O O O O O U U O O Ti O O O O Ti O U O O Ti O O O O", "tags": "1110110010000111110001001100101010111010100110110100000000110000011111112122121211122221112122111121111112211221122212222121222211221112112221121111111111111111111111111111", "positions_angstrom": [[0.491, 3.285, 11.774], [10.198, 3.893, 9.339], [2.064, 0.586, 9.61], [2.556, 7.418, 8.843], [10.313, 2.687, 10.452], [5.16, 10.338, 12.029], [2.048, 0.667, 8.016], [3.734, 3.728, 6.082], [1.691, 9.561, 9.952], [0.396, 8.59, 7.798], [4.088, 7.032, 8.492], [5.14, 9.681, 6.963], [4.251, 5.845, 7.405], [9.59, 3.881, 14.362], [5.056, 7.779, 12.274], [1.306, 3.664, 15.878], [0.458, 7.427, 10.328], [2.8, 6.862, 11.639], [7.866, 5.01, 7.693], [4.957, 4.532, 6.767], [5.914, 10.472, 8.165], [8.169, 0.035, 9.486], [1.022, 4.642, 8.656], [4.654, 8.32, 7.703], [6.206, 1.598, 10.45], [6.404, 8.844, 10.294], [7.579, 8.41, 7.994], [7.849, 2.363, 8.433], [6.721, 4.681, 11.65], [9.134, 9.117, 5.921], [8.784, 5.655, 15.844], [1.551, 3.405, 7.744], [7.863, 5.637, 12.305], [1.189, 8.236, 9.146], [7.311, 8.869, 12.808], [1.184, 7.203, 11.794], [6.887, 6.71, 14.457], [7.139, 3.821, 8.513], [2.733, 4.201, 12.638], [9.204, 5.132, 5.55], [1.501, 4.526, 11.654], [6.347, 9.361, 5.888], [3.873, 10.435, 6.29], [1.925, 4.818, 10.029], [6.02, 8.987, 11.862], [7.524, 7.031, 5.807], [7.035, 4.261, 10.108], [0.836, 1.514, 10.041], [2.306, 0.413, 6.432], [3.539, 0.958, 10.185], [7.704, 5.474, 6.145], [7.001, 9.549, 8.988], [0.225, 5.644, 5.938], [2.143, 3.384, 6.202], [7.676, 8.526, 6.368], [5.615, 3.677, 7.984], [6.231, 4.824, 5.738], [2.024, 1.841, 5.699], [4.797, 6.679, 9.858], [8.849, 2.13, 10.835], [0.423, 7.21, 5.482], [0.58, 5.734, 7.532], [1.295, 9.807, 5.766], [1.266, 4.502, 5.373], [0.193, 8.676, 6.207], [4.388, 6.598, 11.432], [7.4, 8.286, 14.334], [7.722, 1.542, 9.85], [0.624, 5.752, 12.223], [3.429, 2.931, 13.403], [4.36, 2.273, 12.258], [4.808, 1.172, 11.2], [9.184, 6.956, 22.792], [2.11, 3.023, 18.749], [7.434, 9.708, 24.566], [5.687, 8.42, 24.186], [3.928, 0.393, 20.948], [2.189, 4.436, 22.602], [3.87, 9.318, 16.636], [3.938, 2.026, 24.624], [7.61, 3.156, 20.21], [7.374, 8.31, 20.599], [3.991, 3.107, 20.531], [9.191, 3.177, 24.19], [0.436, 0.592, 23.092], [5.692, 4.428, 22.605], [0.44, 2.026, 24.619], [6.852, 0.731, 17.039], [0.493, 5.548, 20.962], [6.824, 3.59, 12.921], [9.185, 8.42, 24.184], [9.277, 4.33, 20.428], [3.932, 9.71, 24.56], [7.436, 7.268, 24.612], [5.643, 5.654, 19.048], [0.673, 5.573, 17.283], [8.996, 8.41, 14.709], [0.803, 8.326, 12.873], [7.436, 5.837, 23.086], [5.767, 9.39, 17.074], [7.473, 5.612, 20.901], [5.685, 2.9, 18.61], [5.826, 4.108, 20.376], [0.457, 8.383, 20.44], [2.165, 4.269, 20.552], [3.933, 7.27, 24.612], [3.936, 4.465, 24.558], [2.189, 9.455, 20.519], [0.415, 7.181, 18.675], [0.432, 9.711, 24.556], [3.935, 5.839, 23.086], [4.039, 1.678, 19.042], [7.385, 0.252, 20.976], [7.44, 2.024, 24.627], [3.937, 0.592, 23.098], [0.438, 4.467, 24.553], [2.009, 9.703, 17.064], [5.69, 9.678, 22.607], [2.187, 6.958, 22.788], [5.691, 3.174, 24.192], [2.189, 1.706, 22.804], [1.016, 1.168, 16.962], [5.686, 6.952, 22.796], [9.092, 1.784, 16.227], [2.184, 9.682, 22.602], [9.189, 4.431, 22.602], [2.189, 3.178, 24.188], [5.689, 1.703, 22.811], [3.93, 6.885, 19.449], [2.395, 8.199, 18.773], [9.187, 1.706, 22.806], [7.438, 0.589, 23.099], [9.111, 8.291, 18.821], [2.309, 5.627, 19.023], [6.794, 3.568, 16.215], [2.185, 8.422, 24.181], [3.901, 5.595, 21.004], [5.642, 9.597, 20.528], [0.435, 5.841, 23.08], [7.441, 4.464, 24.56], [9.18, 9.681, 22.606], [9.105, 9.64, 20.423], [0.467, 1.622, 19.18], [0.437, 7.271, 24.608], [5.18, 5.231, 11.824], [0.779, 6.557, 14.814], [7.435, 6.954, 19.0], [4.889, 3.313, 16.38], [3.825, 4.731, 16.965], [9.545, 3.15, 18.475], [2.197, 0.317, 18.937], [0.599, 8.272, 16.984], [7.098, 7.666, 17.242], [0.464, 1.591, 15.043], [7.889, 2.156, 17.765], [10.061, 1.166, 13.562], [2.289, 1.924, 13.987], [0.048, 5.115, 15.536], [1.237, 9.879, 15.144], [0.443, 0.376, 20.895], [9.229, 0.587, 18.931], [3.946, 1.911, 16.998], [2.122, 4.361, 17.402], [4.398, 3.395, 14.628], [7.737, 4.812, 14.34], [5.452, 8.202, 18.892], [9.223, 5.79, 18.982], [0.291, 8.319, 14.662], [0.428, 3.034, 20.642], [3.896, 8.306, 20.874], [6.436, 9.197, 15.234], [5.327, 0.146, 18.834]]}, "structure_after_r2SCAN": {"cell_angstrom": [10.5, 10.5, 30.0], "elements": "O O Si O Si O O O O O Si Si O O O O O O O Si O O Si O O O O O Si O O O O Si O Si O Si O O Si O O O Si O O O Si O Si Si Si Si Si O O O O O O O O O Si Si Si Si O Si O Si O O O Hf O O O O O O O Hf Hf O O O O O Hf Hf O O O O O O Hf Hf O O Hf O Hf O O Hf Hf O Hf Hf O O Hf O Hf O O Hf O O O O O O Hf O Hf O O Hf O O O Hf O Hf Hf O O Hf Hf O O O U Ti O O O O O U U O O Ti O O O O Ti O U O O Ti O O O O", "tags": "1110110010000111110001001100101010111010100110110100000000110000011111112122121211122221112122111121111112211221122212222121222211221112112221121111111111111111111111111111", "positions_angstrom": [[0.524, 3.344, 11.777], [10.211, 3.89, 9.351], [2.086, 0.584, 9.607], [2.556, 7.418, 8.843], [10.347, 2.695, 10.466], [5.143, 10.383, 12.033], [2.048, 0.667, 8.016], [3.734, 3.728, 6.082], [1.711, 9.56, 9.949], [0.396, 8.59, 7.798], [4.088, 7.032, 8.492], [5.14, 9.681, 6.963], [4.251, 5.845, 7.405], [9.72, 4.171, 14.184], [5.112, 7.814, 12.282], [1.405, 3.888, 15.728], [0.446, 7.444, 10.326], [2.834, 6.956, 11.632], [7.866, 5.01, 7.693], [4.957, 4.532, 6.767], [5.914, 10.472, 8.165], [8.182, 0.022, 9.49], [1.022, 4.642, 8.656], [4.654, 8.32, 7.703], [6.244, 1.594, 10.435], [6.351, 8.866, 10.27], [7.579, 8.41, 7.994], [7.849, 2.363, 8.433], [6.746, 4.742, 11.615], [9.134, 9.117, 5.921], [8.9, 5.823, 15.773], [1.551, 3.405, 7.744], [7.878, 5.754, 12.232], [1.189, 8.236, 9.146], [7.387, 8.991, 12.687], [1.219, 7.281, 11.771], [7.045, 6.92, 14.402], [7.139, 3.821, 8.513], [2.786, 4.321, 12.565], [9.204, 5.132, 5.55], [1.512, 4.604, 11.626], [6.347, 9.361, 5.888], [3.873, 10.435, 6.29], [1.922, 4.875, 10.014], [6.027, 9.05, 11.838], [7.524, 7.031, 5.807], [7.048, 4.275, 10.101], [0.882, 1.528, 10.082], [2.306, 0.413, 6.432], [3.564, 0.974, 10.165], [7.704, 5.474, 6.145], [7.001, 9.549, 8.988], [0.225, 5.644, 5.938], [2.143, 3.384, 6.202], [7.676, 8.526, 6.368], [5.615, 3.677, 7.984], [6.231, 4.824, 5.738], [2.024, 1.841, 5.699], [4.808, 6.685, 9.858], [8.884, 2.129, 10.833], [0.423, 7.21, 5.482], [0.58, 5.734, 7.532], [1.295, 9.807, 5.766], [1.266, 4.502, 5.373], [0.193, 8.676, 6.207], [4.416, 6.648, 11.433], [7.508, 8.501, 14.235], [7.758, 1.536, 9.843], [0.668, 5.834, 12.238], [3.543, 3.08, 13.297], [4.437, 2.378, 12.164], [4.835, 1.203, 11.163], [9.31, 7.299, 22.591], [2.231, 3.303, 18.575], [7.561, 10.051, 24.365], [5.813, 8.762, 23.985], [4.053, 0.728, 20.752], [2.315, 4.779, 22.402], [3.972, 9.582, 16.479], [4.064, 2.369, 24.424], [7.708, 3.497, 20.036], [7.497, 8.642, 20.415], [4.107, 3.434, 20.347], [9.317, 3.52, 23.99], [0.562, 0.935, 22.891], [5.818, 4.77, 22.405], [0.566, 2.369, 24.418], [6.974, 1.014, 16.855], [0.622, 5.903, 20.706], [6.924, 3.694, 12.91], [9.311, 8.763, 23.984], [9.403, 4.628, 20.234], [4.058, 10.053, 24.359], [7.562, 7.611, 24.412], [5.768, 5.959, 18.83], [0.792, 5.798, 17.161], [9.092, 8.66, 14.623], [0.854, 8.477, 12.779], [7.562, 6.18, 22.885], [5.869, 9.697, 16.897], [7.589, 5.96, 20.684], [5.792, 3.187, 18.416], [5.929, 4.444, 20.191], [0.581, 8.71, 20.262], [2.29, 4.583, 20.361], [4.06, 7.613, 24.411], [4.062, 4.808, 24.357], [2.321, 9.762, 20.341], [0.534, 7.45, 18.55], [0.558, 10.054, 24.356], [4.061, 6.182, 22.885], [4.141, 1.967, 18.899], [7.506, 0.588, 20.772], [7.566, 2.367, 24.426], [4.063, 0.935, 22.897], [0.564, 4.81, 24.353], [2.116, 9.98, 16.914], [5.816, 10.021, 22.407], [2.313, 7.301, 22.587], [5.817, 3.517, 23.992], [2.315, 2.049, 22.603], [1.056, 1.4, 16.85], [5.812, 7.295, 22.595], [9.163, 2.158, 16.093], [2.31, 10.025, 22.401], [9.315, 4.774, 22.402], [2.315, 3.521, 23.987], [5.816, 2.046, 22.61], [4.067, 7.205, 19.261], [2.514, 8.485, 18.614], [9.313, 2.049, 22.606], [7.564, 0.932, 22.898], [9.244, 8.575, 18.668], [2.503, 5.902, 18.81], [6.907, 3.817, 16.074], [2.311, 8.765, 23.981], [4.045, 5.925, 20.807], [5.78, 9.915, 20.345], [0.562, 6.184, 22.88], [7.567, 4.807, 24.36], [9.306, 10.024, 22.405], [9.226, 9.956, 20.244], [0.58, 1.926, 18.992], [0.563, 7.614, 24.407], [5.215, 5.284, 11.84], [0.92, 6.822, 14.741], [7.563, 7.268, 18.814], [4.993, 3.544, 16.246], [3.962, 4.995, 16.757], [9.65, 3.451, 18.331], [2.336, 0.615, 18.764], [0.718, 8.536, 16.846], [7.283, 8.049, 17.071], [0.556, 1.848, 14.891], [7.982, 2.439, 17.634], [10.062, 1.269, 13.53], [2.4, 2.087, 13.9], [0.173, 5.372, 15.413], [1.322, 10.171, 15.004], [0.562, 0.7, 20.693], [9.324, 0.896, 18.736], [4.021, 2.162, 16.84], [2.269, 4.625, 17.23], [4.518, 3.588, 14.487], [7.834, 4.988, 14.26], [5.603, 8.502, 18.702], [9.315, 6.084, 18.77], [0.387, 8.576, 14.56], [0.557, 3.362, 20.463], [4.042, 8.632, 20.682], [6.52, 9.455, 15.061], [5.44, 0.45, 18.648]]}, "run_times": ["melt and quench of 2 cells with the learned potential PET-MAD, 64 runs (172 atoms): 2,239 to 7,518 s each on 4 vCPUs (AMD EPYC, Intel Xeon).", "r²SCAN relaxation, 127 runs (172 atoms): 419 to 7,161 s each on 16 vCPUs (AMD EPYC, Intel Xeon).", "HSE06 single point, 3 runs (172 atoms): 728 to 854 s each on 16 vCPUs (AMD EPYC)."]}